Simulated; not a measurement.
{"series": "Wet etching by H₂SO₅, as an oxidant, with 3 further water molecules: Si–H, with SiH₃ or OSiH₃ on the centre", "what_changes": "the number of OSiH₃ groups on the centre", "about": "These values are gathered from the members' own records, and the series may have further members that aren't given here. A pair of members is compared in the methods that have both. The methods disagree on it if two put it in opposite orders, each by more than any stated margin, and it's otherwise too close to tell if one is within that margin. Signs are counted likewise. A percentage is null where the mean size is within the margin. Agreement between methods doesn't show that they're right.", "quantities": [{"quantity": "the free-energy barrier at 25 °C, in kJ/mol, as the largest rise from the separate reactants, their complex or an intermediate", "methods_and_checks": ["Each cluster is a free molecule, whose name gives the bond that breaks after a dash, or as atoms 1 and 2 of its SMILES, and one step's rate isn't a film's etch rate. The functionals' values are def2-TZVPD single points by PySCF 2.15.1, in SMD water unless another continuum is named, on B3LYP-D4's structures, which a learned potential proposed, and with B3LYP-D4's vibrations. Any CCSD(T) is Psi4 1.11's DLPNO, with MP2's correction to the basis limit and ωB97M-V's solvation. The separate reactants are the cluster alone, and the etchant with its waters, each at 1 mol/L but for water, which is pure. Every method's barrier is along the path whose top is the lowest found by ωB97M-V, though it may start from a minimum beside that path, and every method's highest free energy is on that same path, which needn't be the lowest by the other methods. These calculations missed their check against measurements. ωB97M-V's barriers are 13 kJ/mol (17%) off on average for molecules in water, and order 49 of 53 clearly different pairs rightly, but its differences are about as far off as the measured ones are large. Against films' etch rates it's 27 kJ/mol (30%) off for Si, Ge and their compounds, and 44 (54%) too low for metals' oxides. It orders only 24 of 35 clear pairs of films rightly, and wrongly makes nitride faster than silica in dilute HF, and Ge slower than Si in H₂O₂.", "In our oxidations by peroxides, ωB97M-V is on average 14 kJ/mol (about 12% of the barrier) above CCSD(T) at 100 highest saddles whose O–O is over 1.7 Å, by up to 49, but on average level with it at 292 shorter ones. So a barrier with a long O–O is probably too high, and its choice between two mechanisms with unlike O–O lengths is unreliable.", "The products' complex is the lowest oxidised form that was found, which may lie further steps beyond the last saddle.", "The etchant's parts start together, and the cost of bringing them together from a dilute bath is left out."], "members": [{"member": "Si(SiH₃)₃–H", "note": "Oxidation in one step. Its zero leaves out the coming together of HSO₅⁻ and H₃O⁺ from a dilute bath, whose free energy is +20 kJ/mol by ωB97M-V at 1 mol/L, from three waters round each. Its record lists a doubt.", "ωB97M-V": 139.4, "PBE0-D3(BJ)": 108.4, "r²SCAN-D4": 75.8, "LC-ωPBE-D3(BJ)": 157.3, "ωB97M-V in C-PCM": 148.9}, {"member": "Si(OSiH₃)(SiH₃)₂–H", "note": "Oxidation in one step. Its zero leaves out the coming together of HSO₅⁻ and H₃O⁺ from a dilute bath, whose free energy is +20 kJ/mol by ωB97M-V at 1 mol/L, from three waters round each. Its record lists a doubt.", "ωB97M-V": 134.1, "LC-ωPBE-D3(BJ)": 145.7, "ωB97M-V in C-PCM": 130.9}, {"member": "Si(OSiH₃)₂(SiH₃)–H", "note": "Oxidation in several steps. Its zero leaves out the coming together of HSO₅⁻ and H₃O⁺ from a dilute bath, whose free energy is +20 kJ/mol by ωB97M-V at 1 mol/L, from three waters round each. Its record lists a doubt.", "ωB97M-V": 120.2, "PBE0-D3(BJ)": 101.6, "LC-ωPBE-D3(BJ)": 129.1, "ωB97M-V in C-PCM": 129.6}, {"member": "Si(OSiH₃)₃–H", "note": "Oxidation in several steps. Its zero leaves out the coming together of HSO₅⁻ and H₃O⁺ from a dilute bath, whose free energy is +20 kJ/mol by ωB97M-V at 1 mol/L, from three waters round each. Its record lists a doubt.", "ωB97M-V": 126.8, "PBE0-D3(BJ)": 108.2, "r²SCAN-D4": 86.3, "LC-ωPBE-D3(BJ)": 135.7, "ωB97M-V in C-PCM": 135.1}]}, {"quantity": "the path's highest free energy above the separate reactants at 25 °C, in kJ/mol", "methods_and_checks": ["Each cluster is a free molecule, whose name gives the bond that breaks after a dash, or as atoms 1 and 2 of its SMILES, and one step's rate isn't a film's etch rate. The functionals' values are def2-TZVPD single points by PySCF 2.15.1, in SMD water unless another continuum is named, on B3LYP-D4's structures, which a learned potential proposed, and with B3LYP-D4's vibrations. Any CCSD(T) is Psi4 1.11's DLPNO, with MP2's correction to the basis limit and ωB97M-V's solvation. The separate reactants are the cluster alone, and the etchant with its waters, each at 1 mol/L but for water, which is pure. Every method's barrier is along the path whose top is the lowest found by ωB97M-V, though it may start from a minimum beside that path, and every method's highest free energy is on that same path, which needn't be the lowest by the other methods. These calculations missed their check against measurements. ωB97M-V's barriers are 13 kJ/mol (17%) off on average for molecules in water, and order 49 of 53 clearly different pairs rightly, but its differences are about as far off as the measured ones are large. Against films' etch rates it's 27 kJ/mol (30%) off for Si, Ge and their compounds, and 44 (54%) too low for metals' oxides. It orders only 24 of 35 clear pairs of films rightly, and wrongly makes nitride faster than silica in dilute HF, and Ge slower than Si in H₂O₂.", "In our oxidations by peroxides, ωB97M-V is on average 14 kJ/mol (about 12% of the barrier) above CCSD(T) at 100 highest saddles whose O–O is over 1.7 Å, by up to 49, but on average level with it at 292 shorter ones. So a barrier with a long O–O is probably too high, and its choice between two mechanisms with unlike O–O lengths is unreliable.", "The products' complex is the lowest oxidised form that was found, which may lie further steps beyond the last saddle.", "The etchant's parts start together, and the cost of bringing them together from a dilute bath is left out."], "members": [{"member": "Si(SiH₃)₃–H", "ωB97M-V": 139.4, "PBE0-D3(BJ)": 108.4, "r²SCAN-D4": 75.8, "LC-ωPBE-D3(BJ)": 157.3, "ωB97M-V in C-PCM": 148.9}, {"member": "Si(OSiH₃)(SiH₃)₂–H", "ωB97M-V": 134.1, "LC-ωPBE-D3(BJ)": 145.7, "ωB97M-V in C-PCM": 130.9}, {"member": "Si(OSiH₃)₂(SiH₃)–H", "ωB97M-V": 120.2, "PBE0-D3(BJ)": 101.6, "LC-ωPBE-D3(BJ)": 129.1, "ωB97M-V in C-PCM": 129.6}, {"member": "Si(OSiH₃)₃–H", "ωB97M-V": 126.8, "PBE0-D3(BJ)": 108.2, "r²SCAN-D4": 86.3, "LC-ωPBE-D3(BJ)": 135.7, "ωB97M-V in C-PCM": 135.1}]}, {"quantity": "the free energy of the whole reaction with the neutral reagent, between separate molecules with no explicit water at 25 °C, in kJ/mol", "methods_and_checks": ["Each cluster is a free molecule, whose name gives the bond that breaks after a dash, or as atoms 1 and 2 of its SMILES, and one step's rate isn't a film's etch rate. The functionals' values are def2-TZVPD single points by PySCF 2.15.1, in SMD water unless another continuum is named, on B3LYP-D4's structures, which a learned potential proposed, and with B3LYP-D4's vibrations. Any CCSD(T) is Psi4 1.11's DLPNO, with MP2's correction to the basis limit and ωB97M-V's solvation. The separate reactants are the cluster alone, and the etchant with its waters, each at 1 mol/L but for water, which is pure.", "Against eight measured equilibria, ωB97M-V's net reactions are 28 kJ/mol (109%) too favourable for the four in which HF replaces a borate's OH, and 6 (47%) off on average for the rest."], "members": [{"member": "Si(SiH₃)₃–H", "ωB97M-V": -414.0, "PBE0-D3(BJ)": -407.8, "r²SCAN-D4": -402.3, "LC-ωPBE-D3(BJ)": -418.0, "CCSD(T)": -421.6, "ωB97M-V in C-PCM": -410.4}, {"member": "Si(OSiH₃)(SiH₃)₂–H", "ωB97M-V": -453.3, "PBE0-D3(BJ)": -445.5, "r²SCAN-D4": -441.3, "LC-ωPBE-D3(BJ)": -456.7, "CCSD(T)": -461.6, "ωB97M-V in C-PCM": -449.9}, {"member": "Si(OSiH₃)₂(SiH₃)–H", "ωB97M-V": -471.4, "PBE0-D3(BJ)": -464.0, "r²SCAN-D4": -461.4, "LC-ωPBE-D3(BJ)": -474.7, "CCSD(T)": -480.3, "ωB97M-V in C-PCM": -467.7}, {"member": "Si(OSiH₃)₃–H", "ωB97M-V": -465.0, "PBE0-D3(BJ)": -458.7, "r²SCAN-D4": -455.8, "LC-ωPBE-D3(BJ)": -469.3, "CCSD(T)": -474.5, "ωB97M-V in C-PCM": -462.1}], "agreement": {"margin": 4.0, "all methods": {"on_each_member's_sign": {"agree": 4, "disagree": 0}, "on_each_pair's_order": {"agree": 6, "disagree": 0}}, "PBE0-D3(BJ) against ωB97M-V": {"on_each_member's_sign": {"agree": 4, "disagree": 0}, "on_each_pair's_order": {"agree": 6, "disagree": 0}, "mean_difference": 6.92, "mean_absolute_difference_as_percent_of_the_mean_size": 1.5, "mean_absolute_difference_in_changes_between_members_as_percent_of_their_mean_size": 3.2}, "r²SCAN-D4 against ωB97M-V": {"on_each_member's_sign": {"agree": 4, "disagree": 0}, "on_each_pair's_order": {"agree": 6, "disagree": 0}, "mean_difference": 10.7, "mean_absolute_difference_as_percent_of_the_mean_size": 2.4, "mean_absolute_difference_in_changes_between_members_as_percent_of_their_mean_size": 5.5}, "LC-ωPBE-D3(BJ) against ωB97M-V": {"on_each_member's_sign": {"agree": 4, "disagree": 0}, "on_each_pair's_order": {"agree": 6, "disagree": 0}, "mean_difference": -3.75, "mean_absolute_difference_as_percent_of_the_mean_size": 0.8, "mean_absolute_difference_in_changes_between_members_as_percent_of_their_mean_size": 2.0}, "CCSD(T) against ωB97M-V": {"on_each_member's_sign": {"agree": 4, "disagree": 0}, "on_each_pair's_order": {"agree": 6, "disagree": 0}, "mean_difference": -8.58, "mean_absolute_difference_as_percent_of_the_mean_size": 1.9, "mean_absolute_difference_in_changes_between_members_as_percent_of_their_mean_size": 3.4}, "ωB97M-V in C-PCM against ωB97M-V": {"on_each_member's_sign": {"agree": 4, "disagree": 0}, "on_each_pair's_order": {"agree": 6, "disagree": 0}, "mean_difference": 3.4, "mean_absolute_difference_as_percent_of_the_mean_size": 0.8, "mean_absolute_difference_in_changes_between_members_as_percent_of_their_mean_size": 1.4}}}]}